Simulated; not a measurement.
{"formula": "Sr2CoInO5", "space_group": "Cmc2_1", "property": "spontaneous polarisation and its reversal", "method": {"name": "r²SCAN+U (U = 2.3 eV on Co), with a search for a non-polar structure from which the Berry phase could be followed, at 0 K", "program": "The DFT code, with our own scripts for that search", "known_error": "The error of these figures isn't known, since our tests against measurement counted no such run."}, "notes": ["References were sought only in the cell of the crystal's magnetic order. An antipolar order that needs a larger cell wasn't tried, and could lie far lower, even below the crystal.", "The remaining notes are on the crystal's structure and ground state.", "In our tests on oxides, the gap in r²SCAN with a U missed measured ones by 0.5 eV on average, and was about as often too wide as too narrow.", "r²SCAN+U can choose the wrong magnetic order, or give one to a crystal that really has none."], "caution": "Some of these results are doubtful; see the notes after them.", "structure": {"cell": {"a": 3.363, "b": 13.757, "c": 10.562}, "sites": [["Sr", "4a", 0, 0.1057, 0], ["Sr", "4a", 0, 0.1447, 0.3711], ["Co", "4a", 0, 0.4731, 0.2341], ["In", "4a", 0, 0.2089, 0.6618], ["O", "4a", 0, 0.0463, 0.6494], ["O", "4a", 0, 0.2841, 0.0259], ["O", "4a", 0, 0.3237, 0.2928], ["O", "4a", 0, 0.3672, 0.6822], ["O", "4a", 0, 0.492, 0.8958]], "relaxed_in": "r²SCAN+U (U = 2.3 eV on Co)", "starting_structure": "a calculated one from the Alexandria database"}, "values": {"spontaneous_polarisation_μC_per_cm2": null, "switching_barrier_upper_bound_meV_per_atom": null, "polar_well_depth_upper_bound_meV_per_atom": null, "ideal_switching_field_upper_bound_MV_per_cm": null}, "ground_state": {"method": "r²SCAN+U", "program": "dft", "energy_above_hull_meV_per_atom": 63, "magnetic_order": "antiferromagnetic"}, "notes_on_the_results": {"notes": ["No polarisation or barrier is given. The reference is a non-polar structure halfway to the reversed crystal, but a point on the way to it couldn't be calculated. Each atom is taken straight to a nearby place of its kind in the reversed copy, so routes on which a group turns far, and most on which layers slide, aren't tried.", "Relaxed with its symmetry held, the reference has space group Cmcm, and came out 85.6 meV per atom above the crystal.", "With its own axes and origin, it has a = 3.352 Å, b = 14.632 Å and c = 9.842 Å, with Sr at 8f (0, 0.3774, 0.0355), Co at 4c (0, 0.0077, 0.25), In at 4c (0, 0.7243, 0.25), O at 4a (0, 0, 0), O at 4c (0, 0.5547, 0.25), O at 4c (0, 0.8772, 0.25) and O at 8f (0, 0.2104, 0.1117).", "This reference did relax, but we give no depth for the polar well where a calculation on its route failed or is in doubt.", "With a U this crystal's electrons have several states, which weren't searched again in the reference. That could therefore lie lower, so its energy, the well's depth and the field aren't given as values. Where a reference slides back into the crystal, it is relaxed again from a symmetric filling of the orbitals, which can leave it tens of meV per atom too high."]}, "run_times": {"this_property": ["r²SCAN+U relaxation, 2 runs (36 atoms, spin-polarised): 39 s (40 k-points, 2 steps) and 51 s (24 k-points, 8 steps) on 16 vCPUs (AMD EPYC).", "r²SCAN+U single point (36 atoms, 90 k-points, spin-polarised): 76 s on 16 vCPUs (AMD EPYC).", "r²SCAN+U single point with band energies, 2 runs (36 atoms, 90 k-points, spin-polarised): 2.5 min (bands at 26 k-points) and 3.7 min (bands at 96 k-points) on 16 vCPUs (AMD EPYC).", "r²SCAN+U single point with Berry-phase polarisation, with its SCF unconverged, 3 runs (36 atoms, 48 k-points, spin-polarised): 94 s to 6.7 min each on 16 vCPUs (AMD EPYC), summing to 14 min.", "Together these used 6.3 vCPU-hours."]}}